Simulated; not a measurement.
{"formula": "TiFeAl2", "space_group": "F-43m", "property": "lattice thermal conductivity", "of": {"temperature_K": 600}, "method": {"name": "the phonons' Boltzmann equation with three-phonon, four-phonon and isotope scattering but none by electrons or spins, and wave-like tunnelling between branches, on forces from r²SCAN", "program": "The DFT code, phono3py 4.13 and FourPhonon 1.3, with our own scripts for the force constants", "known_error": "In our test on six metals, against the lattice's part in published calculations that have the electrons' scattering, three came within 15% and three were about 2 to 4 times too high, and four carbides and nitrides that we checked for their high values were 4 to 9 times too high."}, "notes": ["The crystal is taken as perfectly ordered, and any mixing of its elements on one kind of site, as in a solid solution, would usually lower the conductivity, and greatly if their masses differ widely.", "The conductivity is a mean over directions, for the perfect lattice as it is at 0 K, whether or not that survives to this temperature.", "The force constants were fitted to the forces in 62 randomly displaced supercells, without the long-range forces of Born charges, which need a gap.", "In r²SCAN the crystal has no gap, or one of under 0.1 eV. Heat that electrons carry, which is most of a good metal's, is left out, and so is their scattering of phonons. In our test, InAs, InSb and black phosphorus, whose calculated gaps are under 0.1 eV, came within 13% of their measured conductivities. Cu, TiC and θ-TaN came within 15% of the lattice's part in published calculations that have that scattering, but W was 4 times as high. Al was about 2 to 3.5 times as high as published even without it. TiN, HfN, TaC and NbC, which were checked for their high values, were 4 to 9 times as high as published lattice parts.", "The strongest bonds set the cubic forces' share, which says little of a loosely held atom.", "The carriers' medians are weighted by the heat that each mode carries, and that of the free path needn't be the product of the other two. These medians follow whichever modes still carry the heat, so more scattering can raise them.", "Branches are counted from the lowest at each wavevector.", "The phonons' mesh has 3,375 wavevectors, and a listed mode's share of the heat is that of all its equivalent wavevectors together. The modes nearest Γ also stand for the longer waves that the mesh misses, so their shares, and those of the lowest frequencies, depend on the mesh.", "Tunnelling between branches is in the conductivity, and is left out of the shares of the heat and of the medians.", "An element's sites are numbered in the order in which the structure lists them.", "The heat capacity and the diffusivity too are the vibrations' alone.", "The supercells' electrons are smeared by 0.2 eV, which weakens any anomaly that comes from the Fermi surface.", "Wavevectors q are in the reciprocal axes of the conventional cell.", "The remaining notes are on the crystal's structure and ground state.", "r²SCAN puts the magnetic metals Cr, Fe and Co too low in energy beside many of their compounds, so one that has been made can seem unstable, most of all where that element is among its competing phases.", "r²SCAN can give a metal moments that are too large, or that the real one lacks, and can choose the wrong order."], "caution": "Some of these results are doubtful; see the notes after them.", "structure": {"cell": {"a": 6.036}, "sites": [["Ti", "4a", 0, 0, 0], ["Fe", "4c", 0.25, 0.25, 0.25], ["Al", "4b", 0.5, 0.5, 0.5], ["Al", "4d", 0.75, 0.75, 0.75]], "relaxed_in": "r²SCAN", "starting_structure": "a calculated one from the Open Quantum Materials Database"}, "values": {"conductivity_W_per_m_K": 6.6, "isotopically_pure_conductivity_W_per_m_K": 6.7, "conductivity_in_100_nm_grains_W_per_m_K": 5.7, "frequency_below_which_heat_is_carried_in_100_nm_grains_cm-1": {"50%": 124, "90%": 197}, "percent_of_heat_by_the_lowest_three_branches_in_100_nm_grains": 74, "lattice_thermal_diffusivity_mm2_per_s": 2.3, "isochoric_heat_capacity_MJ_per_m3_K": 2.91, "heat_carriers": {"median_free_path_nm": 9.4, "median_speed_km_per_s": 3.9, "median_lifetime_ps": 2.4, "percent_of_heat_capacity_that_carries_half_the_heat": 3.4}, "frequency_below_which_heat_is_carried_cm-1": {"50%": 117, "90%": 192}, "percent_of_heat_by_frequency_cm-1": {"0 to 50": 14, "50 to 75": 10, "75 to 100": 15, "100 to 125": 16, "125 to 150": 11, "150 to 175": 15, "175 to 200": 12, "200 to 225": 2, "225 to 250": 2, "over 250": 4}, "percent_of_heat_by_branch": {"1": 25, "2": 20, "3": 31, "4": 10, "5": 6, "6": 3, "7 to 12": 4}, "modes_that_carry_the_most_heat": [{"branch": 3, "at": "q = (1/15, 1/15, 1/15)", "equivalent_wavevectors": 8, "frequency_cm-1": 47, "speed_km_per_s": 7.3, "lifetime_ps": 11, "percent_of_heat": 3.1}, {"branch": 3, "at": "q = (1/5, 1/15, 1/15)", "equivalent_wavevectors": 24, "frequency_cm-1": 81, "speed_km_per_s": 6.8, "lifetime_ps": 5.3, "percent_of_heat": 2.7}, {"branch": 3, "at": "q = (2/15, 0, 0)", "equivalent_wavevectors": 6, "frequency_cm-1": 41, "speed_km_per_s": 5.6, "lifetime_ps": 20, "percent_of_heat": 2.3}, {"branch": 3, "at": "q = (2/15, 2/15, 0)", "equivalent_wavevectors": 12, "frequency_cm-1": 72, "speed_km_per_s": 6.6, "lifetime_ps": 7.4, "percent_of_heat": 2.0}, {"branch": 1, "at": "q = (1/5, 1/15, 1/15)", "equivalent_wavevectors": 24, "frequency_cm-1": 42, "speed_km_per_s": 4.4, "lifetime_ps": 8.3, "percent_of_heat": 1.8}, {"branch": 3, "at": "q = (1/3, 1/5, 1/15)", "equivalent_wavevectors": 48, "frequency_cm-1": 140, "speed_km_per_s": 5.5, "lifetime_ps": 2.7, "percent_of_heat": 1.6}, {"branch": 2, "at": "q = (1/5, 1/15, 1/15)", "equivalent_wavevectors": 24, "frequency_cm-1": 54, "speed_km_per_s": 4.5, "lifetime_ps": 6.4, "percent_of_heat": 1.5}, {"branch": 1, "at": "q = (4/15, 2/15, 0)", "equivalent_wavevectors": 24, "frequency_cm-1": 51, "speed_km_per_s": 4.9, "lifetime_ps": 5.5, "percent_of_heat": 1.3}], "heat_capacity_weighted_anharmonic_linewidth_percent_of_frequency": 2.7, "cubic_forces_at_classical_thermal_displacements_percent_of_harmonic": 18, "four_phonon_percent_of_heat_carrying_phonons_scattering": 8, "tunnelling_percent_of_conductivity": 6}, "ground_state": {"method": "r²SCAN", "program": "dft", "energy_above_hull_meV_per_atom": 87, "magnetic_order": "antiferromagnetic"}, "notes_on_the_results": {"notes": ["The forces are those of the antiferromagnetic state that was calculated, at 0 K. Its spins then have less symmetry than the crystal, so the fit averages the force constants over their domains, and misses the harmonic forces by 2.1%. Heat that the spins carry is left out, and so is their scattering of phonons. That scattering would lower the lattice's part, above all where the spins are disordered.", "The conductivity would be 9% higher without four-phonon scattering, and 2% lower in the relaxation-time approximation.", "Our own correction for the longest sound waves, which phono3py's mesh samples poorly, gives 5% of the conductivity.", "The grains' walls are taken to scatter every phonon. The conductivity in grains includes 0.37 W/(m K) of tunnelling, which was calculated again with the walls' scattering added to the modes' widths.", "Tunnelling isn't calculated again for the mean values without four-phonon scattering and with one isotope of each element, but is held at 0.39 W/(m K).", "By the fitted force constants, the lowest optical mode at Γ is 193 cm⁻¹, with 62% of its kinetic energy on Fe, 27% on Al (22% on Al2) and 11% on Ti; and the lowest mode of the waves that double the cell, at X, is 119 cm⁻¹, moving the atoms mostly across the wavevector, with 44% of its kinetic energy on Al (31% on Al2 and 13% on Al1), 32% on Fe and 24% on Ti. A mode can be low because its atoms are heavy, so these shares needn't show which atom is held most loosely.", "A separate calculation of its harmonic spectrum, by frozen waves, found no imaginary mode at its own wavevectors.", "The remaining notes are on the crystal's structure and ground state.", "In its magnetic order, a distortion strains the crystal by up to 0.2%, which is averaged out in the structure that is given."]}, "run_times": {"this_property": ["Drawing of randomly displaced supercells: 1 s on 4 vCPUs (AMD EPYC).", "r²SCAN single point, 66 runs (spin-polarised): from 29 s (24 atoms, 72 k-points) to 2.5 min (40 atoms, 80 k-points) on 16 vCPUs, summing to 86 min.", "phono3py and FourPhonon, phonon Boltzmann transport with three-phonon scattering and randomly sampled four-phonon processes, after a fit of force constants to given forces (4 atoms, 3,375 three-phonon q-points): 74 s on 16 vCPUs (AMD EPYC).", "Together these used 23 vCPU-hours."]}}